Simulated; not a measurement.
{"formula": "RbAg2BrCl2", "space_group": "P2_1/m", "property": "relaxed structure and formation energy", "method": {"name": "r²SCAN+rVV10", "program": "dft"}, "notes": ["A learned potential took the relaxation's first steps, and DFT finished it. No distortion of lower symmetry was looked for, except any that an order of spins or orbitals brings, so the crystal may be unstable against one.", "The hull is built from a list of measured and predicted phases of these elements, in the same method. Most of those were relaxed by a learned potential and then loosely by DFT, which in a few left the potential's cell as it was.", "In our tests the cohesive energies of 22 transition metals missed by 0.4 eV per atom on average, and a compound carries its elements' errors in proportion.", "A label such as Cl1 counts that element's sites, in the structure's order.", "The formation energy is relative to bcc Rb, fcc Ag, solid Br₂ and Cl₂ molecules.", "Our list of phases has no other structure of this formula, so none was compared.", "r²SCAN+rVV10 puts Cu's and Ag's filled d levels too high, so such a compound's gap is typically 1 to 2 eV too narrow, and can close."], "values": {"formation_energy_eV_per_atom": -1.089, "energy_above_hull_meV_per_atom": 46, "cohesive_energy_eV_per_atom": 2.97, "band_gap_eV": 2.3, "gap_is_direct": false, "least_direct_gap_eV": 2.31, "density_g_per_cm3": 4.54, "volume_Å3_per_atom": 27.52, "magnetic_order": "none", "dimensions_of_bonding": 3, "is_polar": false, "nearest_neighbours_Å": {"Ag–Cl": 2.54, "Ag–Br": 2.76, "Rb–Cl": 3.29}, "neighbours": {"Rb": "6 Cl at 3.29 to 3.56 Å and 3 Br (1 at 3.71 and 2 at 3.82 Å)", "Ag": "2 Cl at 2.54 and 2.60 Å, 2 Br at 2.76 and 2.86 Å and 3 Ag (1 at 2.84 and 2 at 2.88 Å) [AgCl₂Br₂ tetrahedron, angles 92 to 118°]", "Br": "4 Ag (2 at 2.76 and 2 at 2.86 Å) and 3 Rb (1 at 3.71 and 2 at 3.82 Å)", "Cl1": "2 Ag at 2.60 Å (66° apart) and 3 Rb (1 at 3.30 and 2 at 3.38 Å)", "Cl2": "2 Ag at 2.54 Å (69° apart) and 3 Rb (1 at 3.29 and 2 at 3.56 Å)"}, "lowest_mixture_of_other_formulas": [{"formula": "Rb2AgCl3", "space_group": "Pnma", "share_of_atoms": 0.5, "formation_energy_eV_per_atom": -1.755, "structure_is_from": "the Materials Project"}, {"formula": "AgBr", "space_group": "Fm-3m", "share_of_atoms": 0.333, "formation_energy_eV_per_atom": -0.436, "structure_is_from": "the Materials Project"}, {"formula": "AgCl", "space_group": "Fm-3m", "share_of_atoms": 0.167, "formation_energy_eV_per_atom": -0.673, "structure_is_from": "the Materials Project"}], "energy_above_that_mixture_meV_per_atom": 46}, "structure": {"cell": {"a": 7.577, "b": 5.715, "c": 8.051, "beta": 108.66}, "sites": [["Rb", "2e", 0.1525, 0.25, 0.3248], ["Ag", "4f", 0.3978, 0.0017, 0.8155], ["Br", "2e", 0.7268, 0.25, 0.9354], ["Cl", "2e", 0.0952, 0.25, 0.7142], ["Cl", "2e", 0.6105, 0.25, 0.4467]], "relaxed_in": "r²SCAN+rVV10", "before_relaxation": {"source": "a calculated one from the Alexandria database", "space_group": "P2_1/m", "cell": {"a": 7.799, "b": 5.833, "c": 8.971, "beta": 109.09}, "sites": [["Rb", "2e", 0.1723, 0.25, 0.3689], ["Ag", "4f", 0.3758, 0.0006, 0.8293], ["Br", "2e", 0.7025, 0.25, 0.9314], ["Cl", "2e", 0.0828, 0.25, 0.7109], ["Cl", "2e", 0.6058, 0.25, 0.4047]]}}, "notes_on_the_results": {"notes": ["Through its 2 Br and 2 Cl, Ag shares edges with 3 Ag, and corners with 2 Ag (Ag–Br–Ag 92°). That count leaves out Rb.", "No moments survive from a start with parallel spins.", "The band gap is indirect, from a point near k = (0.5, 0.22, 0) to Γ. The least direct gap lies at Γ. Here k is in the reciprocal axes of the conventional cell."], "on_the_method": {"known_error": "On compounds with a large volume per atom in our tests, it missed measured formation enthalpies by 0.06 eV per atom and volumes by 1.7% on average. Its competing phases and elements may have used any of our builds. Put on one zero, their energies agreed within 0.13 meV per atom in nine of ten, but about one magnetic run in fifty ended in another state."}}, "run_times": {"relaxation_and_ground_state": ["The learned potential PET-MAD, first guess at the structure, which DFT may not use (12 atoms): 10 s on 4 vCPUs (AMD EPYC).", "r²SCAN+rVV10 single point (12 atoms, 24 k-points, spin-polarised): 15 s on 4 vCPUs (Intel Xeon).", "r²SCAN+rVV10 single point (12 atoms, 120 k-points): 4 s on 16 vCPUs (AMD EPYC).", "r²SCAN+rVV10 relaxation, 2 runs (12 atoms): 11 s (36 k-points, 2 steps) and 15 s (24 k-points, 7 steps) on 16 vCPUs (Intel Xeon).", "r²SCAN+rVV10 single point with band energies (12 atoms, 36 k-points, bands at 75 k-points): 5 s on 16 vCPUs (AMD EPYC).", "r²SCAN+rVV10 single point with band energies (12 atoms, 36 k-points, bands at 13 k-points): 14 s on 4 vCPUs (Intel Xeon).", "Together these used 12 vCPU-minutes."]}}